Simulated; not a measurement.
{"formula": "LaOF", "space_group": "P4/nmm", "property": "point defect", "of": {"defect": "Co on La's site"}, "method": {"name": "HSE06 supercell at one k-point, with the atoms held where r²SCAN left them after a search in PBEsol, and corrected for its size", "program": "VASP 6.6.1, with our DFT code for the band gap and the permittivities, and pydefect 0.10.1 for the correction", "known_error": "Twelve levels of V to Ni in five semiconductors, none an oxide or halide, lay 0.2 eV too near the valence band on average and up to 0.75."}, "notes": ["Charges from +2 to −4 were calculated, in a supercell of 48 atoms whose images lie 10.0 Å apart. There, at one mean-value k-point, away from Γ, VASP relaxed 34 defect structures with PBEsol, and then, with r²SCAN, the best at each charge that the defect held. A relaxation stops, often at its first step in the second functional, once it is predicted to gain under 4 meV more in the first or 8 meV in the second, and that gain is counted. One that runs out of steps may have up to 50 meV left. The size correction (after Kumagai and Oba) uses a static permittivity of 11.1 to 15.7 by axis.", "VASP then ran HSE06 on six of the defect's structures and on the perfect cell, with the atoms held. Those are the states that were stable in r²SCAN or might become so, and the hybrid hasn't tested any other charge. The valence-band top is the perfect cell's highest level, moved by r²SCAN's step from its k-point to the true top, and the gap of 6.4 eV is HSE06's by our DFT code.", "An electron that might trap itself beside it wasn't sought. Places off the site weren't searched at a charge of 0, and so small an ion may lie lower at one. Only the nearest neighbours are listed, so longer bonds may be left out.", "The remaining notes are on the crystal's structure and ground state.", "The gap in r²SCAN is typically 20 to 30% too narrow, by our tests."], "caution": "Some of these results are doubtful; see the notes after them.", "structure": {"origin_choice": 2, "cell": {"a": 4.076, "c": 5.827}, "sites": [["La", "2c", 0.25, 0.25, 0.2156], ["O", "2a", 0.75, 0.25, 0], ["F", "2b", 0.75, 0.25, 0.5]], "relaxed_in": "r²SCAN", "starting_structure": "a calculated one from the Materials Project"}, "values": {"host_band_gap_eV": 6.36, "stable_charges": [1, 0, -1, -2, -3, -4], "transition_levels": [{"charges": "+1/0", "above_valence_band_eV": 0.95, "below_conduction_band_eV": 5.41}, {"charges": "0/-1", "above_valence_band_eV": 2.89, "below_conduction_band_eV": 3.48}, {"charges": "-1/-2", "above_valence_band_eV": 4.32, "below_conduction_band_eV": 2.05}, {"charges": "-2/-3", "above_valence_band_eV": 5.81, "below_conduction_band_eV": 0.55}, {"charges": "-3/-4", "above_valence_band_eV": 6.21, "below_conduction_band_eV": 0.16}]}, "ground_state": {"method": "r²SCAN", "program": "our DFT code", "energy_above_hull_meV_per_atom": 0, "magnetic_order": "none"}, "notes_on_the_results": {"notes": ["As the Fermi level rises through the gap, the defect's charge goes from +1 to 0, then −1, then −2, then −3, then −4. (+1/0) lies 0.95 eV above the valence-band top and 5.41 eV below the conduction-band bottom. (0/−1) lies 2.89 eV above the valence-band top and 3.48 eV below the conduction-band bottom. (−1/−2) lies 4.32 eV above the valence-band top and 2.05 eV below the conduction-band bottom. (−2/−3) lies 5.81 eV above the valence-band top and 0.55 eV below the conduction-band bottom. (−3/−4) lies 6.21 eV above the valence-band top and 0.16 eV below the conduction-band bottom.", "Counting from the valence-band top, the study from r²SCAN's energies, in the same gap, has (+1/0) at 1.50 eV; (0/−1) at 2.99 eV; (−1/−2) at 4.28 eV; (−2/−3) at 5.51 eV; (−3/−4) at 6.00 eV.", "At a charge of 0, with two unpaired electrons and 96% of the atoms' spin on one Co, it has 4 O at 1.85 Å, where La had 4 O at 2.39 Å and 4 F at 2.63 Å (of which 4 F are now 3.73 Å away), and lies 1.1 Å off the site. At a charge of −1, with one unpaired electron and 92% of the atoms' spin on one Co, it has 4 O at 1.88 to 1.96 Å, where La had 4 O at 2.39 Å and 4 F at 2.63 Å (of which 4 F are now 3.78 Å away), and lies 1.2 Å off the site. At a charge of +1, with three unpaired electrons and 81% of the atoms' spin on one Co, it has 4 O at 1.79 Å, where La had 4 O at 2.39 Å and 4 F at 2.63 Å (of which 4 F are now 3.75 Å away), and lies 1.1 Å off the site. At a charge of −2, with two unpaired electrons and 93% of the atoms' spin on one Co, it has 4 O at 1.98 to 2.16 Å, where La had 4 O at 2.39 Å and 4 F at 2.63 Å (of which 4 F are now 3.79 to 3.82 Å away), and lies 1.2 Å off the site. At a charge of −3, with one unpaired electron and 85% of the atoms' spin on one Co, it has 4 O at 2.07 to 2.14 Å, where La had 4 O at 2.39 Å and 4 F at 2.63 Å (of which 4 F are now 4.01 Å away), and lies 1.5 Å off the site.", "Where Co has a partly filled d or f shell, its levels are less sure, since its structures and spins are r²SCAN's, and a hybrid too can misplace such a shell. Much of the conduction-band bottom lies on La, whose 4f levels r²SCAN misplaces, so the defect's levels are less sure than usual. That near the conduction-band bottom, and at so high a charge, (−3/−4) may not lie in the gap at all, given the error of the correction for the cell's size.", "HSE06 often makes so wide a gap too narrow, by a few tenths of an eV or, in the widest, by over 2 eV, so levels may lie further from one edge or both than is given, and one just inside the true gap may be missed."]}, "run_times": {"this_property": ["Our DFT code, r²SCAN single point (6 atoms, 96 k-points): 8 s on 4 vCPUs (Intel Xeon).", "Our DFT code, HSE06 single point with band energies (6 atoms, 64 k-points, bands at 4 k-points): 23 s on 16 vCPUs (AMD EPYC).", "Our DFT code, r²SCAN single point with band energies (6 atoms, 245 k-points, bands at 4 k-points): 9 s on 4 vCPUs (Intel Xeon).", "Our DFT code, r²SCAN DFPT Γ-point phonons, permittivity and Born charges with their ground state (6 atoms, 96 k-points, further k-points of its own for the field's response): 34 s on 4 vCPUs (Intel Xeon).", "pydefect, finite-size charge corrections, 45 runs: 1 to 4 s each on 4 vCPUs, summing to 1.9 min.", "Its runs, timed or not, include those on the perfect crystal, and the semilocal search for the defect's structures."]}}